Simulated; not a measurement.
{"formula": "YInTe2", "space_group": "P3m1", "property": "Bader charges", "method": {"name": "r²SCAN+rVV10, with Bader's analysis of the density", "program": "our DFT code", "known_error": "In our tests on over 100 crystals, our DFT code's and VASP's mean charges of an element differed by 0.01 e in the median, and by about 0.3 e at most, in perchlorates, where our DFT code's match a calculation with all the electrons."}, "notes": ["A Bader charge is not an oxidation state: in a salt it's usually smaller, and in an alloy it also counts how the atoms share the space.", "Our own script averages the atoms' charges, and gives any maximum of the density on a bond between two like atoms of a non-metal or metalloid to those atoms.", "The values leave out spin–orbit coupling.", "The remaining notes are on the crystal's structure and ground state.", "Without spin–orbit coupling, a narrow gap in r²SCAN+rVV10 of a compound of Sb, Te, Hg or Tl can be too wide as well as too narrow.", "With spin–orbit coupling a gap in r²SCAN+rVV10 is usually too narrow, so it needn't be nearer the real one than the gap without."], "structure": {"cell": {"a": 4.362, "c": 9.037}, "sites": [["Y", "1a", 0, 0, 0], ["In", "1b", "1/3", "2/3", 0.4353], ["Te", "1b", "1/3", "2/3", 0.8174], ["Te", "1c", "2/3", "1/3", 0.211]], "relaxed_in": "r²SCAN+rVV10", "starting_structure": "a calculated one from the Alexandria database"}, "values": {"mean_charges_e": {"Y": 1.83, "In": 0.54, "Te": -1.19}, "mean_basin_volumes_Å3": {"Y": 16.6, "In": 38.0, "Te": 46.9}}, "ground_state": {"method": "r²SCAN+rVV10", "program": "our DFT code", "energy_above_hull_meV_per_atom": 120, "magnetic_order": "none"}, "notes_on_the_results": {"notes": ["The remaining notes are on the crystal's structure and ground state.", "Another structure of this formula, one built by analogy with a form of TlYTe₂, in space group R-3m, lies 102 meV per atom below the crystal."]}, "run_times": {"this_property": ["Our DFT code, r²SCAN+rVV10 single point with Bader charges (4 atoms, 300 k-points): 27 s on 4 vCPUs (Intel Xeon)."]}}